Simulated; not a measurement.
{"film": "amorphous In–Ga–Zn oxide (In:Ga:Zn = 2:2:1)", "defect": "one added F", "series": "Added F atoms in amorphous In–Ga–Zn oxide (In:Ga:Zn = 2:2:1), from site to site", "method": "Plane-wave PAW DFT in our DFT code, at the one k-point (¼, ¼, ¼) and at the film's own fixed lattice. r²SCAN found the structures, with the middle of a smooth cutoff at 330 eV in the searches and then at 540 eV. HSE06, DD-PBE0 and HISS are single points at those structures, at 510 eV. DD-PBE0 has 1/ε∞ = 0.278 of exact exchange, by the film's calculated ε∞, and HISS is a double range-separated hybrid. An even number of electrons was relaxed without spin, and then tested for a lower magnetic state in r²SCAN, but not in the hybrids. \"HSE06, relaxed\" is no single point, but has each structure converged again in HSE06. At each charge DFT relaxed starting structures about the site. Where a first round of those gave a form of the wanted sort, with an even number of electrons, a learned potential proposed more. The lowest form of that sort was taken, which needn't be the lowest in the cell. Where hops were searched, it then settled, step by step, into any lower minimum that it reaches with its charge kept, either over less than 0.2 eV or, if that minimum is no hop away, by a way no higher than its lowest hop. The film wasn't annealed about it. Only the ion F⁻ was searched, between the film's atoms or in the place of an O that it pushes out. The first starts lay within about 3.5 Å of the chosen O, and were followed wherever they relaxed to. A formation energy has the Fermi level at the same method's conduction edge, counts F from ½F₂ at rest, and has Kumagai and Oba's correction for a charge's images. The edges are from a 2×2×2 mesh through Γ. Electrons that spread over more than a quarter of the atoms are the band's, and give no value. Atoms' charges and spins, lengths and harmonic wavenumbers are r²SCAN's, the last with all but the defect's own atoms held. A free energy adds the ideal gases, those atoms' modes and an O₂'s spin states, less the chosen O's three modes for each O of the film that those atoms include or replace, and no other change in the film's vibrations or edges. To see whether the glass itself had relaxed, each of r²SCAN's forms was undone and relaxed, which can miss a gain. A form one hop away wasn't, and may include one. It's the end of a hop that was recorded, and others may end lower. In, Ga and Zn count as bonded to O, F or N within 2.65, 2.35 and 2.5 Å, and to Cl within 0.35 more. Two anions are bonded within 2.1 Å, or 2.3 with Cl. A metal's count of O leaves out an added O₂. Its bond to O is broken or made if it passes that length by 0.15 Å on both sides. Coordinates are in Å from the middle of the defect's anions, or from the O that has most of a lone hole, as are a form's distances to the chosen site and to other forms. The film's change leaves out any atom that is added or taken out, with its bonds.", "film's_making": "The film is modelled by 8 cubic, periodic and stoichiometric cells of 168 atoms, with no surface and no hydrogen of their own. A learned potential cooled each from a melt, at 10 K/ps from 1,900 to 700 K, at no pressure. r²SCAN relaxed the cells to zero pressure, though a cube keeps a shear stress of about 1 GPa, and aged them: it put a vacancy (neutral, and +2) or a proton at each O, or a hydride beside each metal atom, relaxed, undid that and relaxed again, and kept any form that was over 0.04 eV lower with no O–O or metal–metal bond. A wider search can still find lower ones. A sputtered or ALD film isn't made so, and its structure may differ.", "known_errors": "At 30 sites of ten such defects in three compositions, r²SCAN's search was repeated with up to twice the starts and other random shakes. Of their 55 forms, 51 kept their energy within 0.05 eV. The other four differed by 0.3 to 0.5 eV (20 to 35% of r²SCAN's mean gap), two each way, so a search can miss a lower form. In cells four times as large, relaxed again in r²SCAN at the lower cutoff and with no new search, 55 formation energies moved by 0.13 eV, and 39 levels by 0.12 (root mean squares; both about 9% of that gap). Those of charged added O, of two holes and of two trapped electrons moved by up to 0.5. At the same structures, 16 r²SCAN levels differed in VASP by 0.04 eV, and 47 formation energies by 0.08 (root mean squares; 3 and 6% of that gap).", "lab_check": "No energy or level of this defect in an amorphous film was compared with a measurement, so those and their trends with composition are unchecked. In crystals, the enthalpies of making ZnF₂ and GaF₃ from their metals' oxides and F₂, with O₂ given off, were compared with measured ones, at 298 K and with r²SCAN's harmonic modes. HSE06's were 2.5% off (0.05 eV for each F; a root mean square), within our bar of 0.2 eV, r²SCAN's and DD-PBE0's 3%, and HISS's 6%. HSE06's gap of amorphous InGaZnO₄ is 21% under measured ones, and DD-PBE0's and HISS's are 8 to 9% over.", "cell": {"atoms": "In28 Ga28 Zn14 O98", "side_Å": 13.03, "film's_density_g/cm³": 5.88}, "site": "cell 6, site 159, an O that was chosen at random, apart from its cell's others", "cell's_gap_eV": {"r²SCAN": 1.48, "HSE06": 2.6, "DD-PBE0": 3.57, "HISS": 3.51, "HSE06, relaxed": 2.67}, "calculated_static_permittivity_in_the_correction": 12.5, "charges": [{"charge": "−1", "starting_structures": "45", "it_is": "a fluoride ion", "its_anions": [{"atom": "F", "its_metals_(and_how_many_O_each_has)": "Zn at 2.09 Å (3 O), In at 2.27 Å (5 O), In at 2.32 Å (5 O)", "Bader_charge_e": -0.8}], "from_the_chosen_site_Å": 3.64, "film's_change": {"furthest_move": "Zn by 0.58 Å", "move_over_0.5_Å": "1 Zn and 1 O", "bonds_broken": "1 Zn–O"}, "atoms_within_3.5_Å_xyz": "F 0.00 0.00 0.00; Zn 0.91 1.80 0.55; In 0.88 -2.09 -0.08; In -1.56 -0.13 -1.71; O 2.48 -0.95 0.66; O 0.18 0.77 -2.63; O -2.56 -1.06 -0.08; O -0.60 -2.20 -1.69; O -0.55 2.82 -0.27; O 2.06 2.11 -1.12; O 1.83 1.58 2.15; In 3.11 0.15 -0.98; Ga 0.25 2.58 -2.00; O 2.13 -1.53 -2.00; O -0.91 -3.09 0.84", "its_own_atoms'_wavenumbers_cm⁻¹": [320, 274, 201], "formation_energy_eV": {"r²SCAN": -3.34, "HSE06": -3.31, "DD-PBE0": -3.77, "HISS": -3.99, "HSE06, relaxed": -3.36}, "of_which_the_images'_correction_in_r²SCAN_eV": 0.13, "to_add_for_a_free_energy_eV": {"against": "1 bar of F₂", "100 °C": 0.32}}], "note_on_the_runs": "A run of rough relaxations has up to four, with the time of all and the steps of the longest.", "run_times": ["rough r²SCAN relaxations of a search, in our DFT code, 13 runs (168 to 169 atoms): 105 to 1,141 s each on 4 vCPUs (AMD EPYC, Intel Xeon).", "relaxations with a learned potential, and not DFT (169 atoms): 8 s on one shared H100.", "r²SCAN relaxation and single point, in our DFT code, 2 runs (168 to 169 atoms): 182 to 297 s each on 8 vCPUs (AMD EPYC).", "single points in HSE06, DD-PBE0, HISS, with the search for lower states, in our DFT code (169 atoms): 41 s on one H100.", "HSE06 relaxation and single point, in our DFT code (169 atoms): 26 s on one H100.", "r²SCAN force constants by finite differences, in our DFT code, 2 runs (168 to 169 atoms): 261 to 289 s each on 8 vCPUs (AMD EPYC, Intel Xeon).", "the molecule F₂ in each method, with its modes, in our DFT code (2 atoms): 147 s on 8 vCPUs (AMD EPYC).", "rough r²SCAN relaxations of a search, in our DFT code (168 atoms): 37 s on 8 vCPUs (AMD EPYC).", "single points in HSE06, DD-PBE0, HISS, with the search for lower states, in our DFT code (168 atoms): 38 s on one H200.", "HSE06 relaxation and single point, in our DFT code (168 atoms): 22 s on one H200.", "single points in r²SCAN, HSE06, DD-PBE0, HISS, with the search for lower states, in our DFT code (168 atoms): 126 s on one H200.", "single points in HSE06, with the search for lower states, in our DFT code (168 atoms): 36 s on one H200."]}